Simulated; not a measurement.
{"formula": "ZrTiBr4", "space_group": "Cm", "property": "magnetic ground state among collinear orders", "method": {"name": "r²SCAN+U+rVV10 (U = 1.4 eV on Ti)", "program": "dft", "known_error": "On oxides and halides with a U in our tests, it told rightly whether a magnet has a net moment or is an antiferromagnet in 158 of 184, missed measured ordered moments by 0.3 μB on average, and gave an order to 10 of 11 that really have none. Its competing phases and elements may have used any of our builds. Put on one zero, their energies agreed within 0.13 meV per atom in nine of ten, but about one magnetic run in fifty ended in another state."}, "notes": ["The moments are spins alone, and a site's is that within a sphere whose radius is about 0.4 of its atom's shortest bond.", "In our tests on five chlorides and bromides, the gap in r²SCAN with a U was up to 1.5 eV too narrow."], "caution": "Some of these results are doubtful; see the notes after them.", "values": {"magnetic_order": "antiferromagnetic", "kind_of_order_is_decided_in_this_method": true, "net_moment_μB_per_formula_unit": 0.0, "site_moments_μB": {"Ti": [1.51, -1.51]}, "list_of_orders_from_another_structure_or_filling": [{"order": "the ground state's order (spins opposed in all of the Ti–Ti pairs at 3.57 Å and all at 6.34 Å)", "energy_meV_per_magnetic_atom": -211}, {"order": "spins opposed in all of the Ti–Ti pairs at 3.57 Å and half at 6.34 Å", "energy_meV_per_magnetic_atom": -210}, {"order": "spins opposed in all of the Ti–Ti pairs at 3.57 Å and none at 6.34 Å", "energy_meV_per_magnetic_atom": -209}, {"order": "spins opposed in all of the Ti–Zr pairs at 3.08 Å, half of the Ti–Ti pairs at 3.57 Å, none of the Ti–Zr pairs at 4.23 Å and all of the Ti–Ti pairs at 6.34 Å (0.5 μB on only half of the Zr)", "energy_meV_per_magnetic_atom": -27}, {"order": "parallel spins on Ti with Zr opposed (0.3 μB on Zr and 1.2 μB on Ti)", "energy_meV_per_magnetic_atom": 0}]}, "structure": {"cell": {"a": 13.954, "b": 3.534, "c": 6.344, "beta": 101.8}, "sites": [["Zr", "2a", 0, 0, 0], ["Ti", "2a", 0.4925, 0, 0.603], ["Br", "2a", 0.1045, 0, 0.4298], ["Br", "2a", 0.3841, 0, 0.1723], ["Br", "2a", 0.6432, 0, 0.9446], ["Br", "2a", 0.8543, 0, 0.6495]], "relaxed_in": "r²SCAN+U+rVV10 (U = 1.4 eV on Ti)", "starting_structure": "a calculated one from the Alexandria database"}, "ground_state": {"method": "r²SCAN+U+rVV10", "program": "dft", "energy_above_hull_meV_per_atom": 88}, "notes_on_the_results": {"notes": ["By their coarse meshes of k-points, the list's energies can be several meV off.", "The runs in the list of orders had another structure, spin state or filling of the orbitals than the ground state, so their energies don't measure the coupling of its spins.", "Spins are opposed in all of the Ti–Ti pairs at 3.53 Å. The spins form alternating (1 1 −1) layers, 3.1 Å apart.", "This is the lowest state found from 15 collinear starts. The list's distances and energies, per Ti, are from rougher runs with fewer k-points, on the structure to which parallel spins first relaxed. With the two compared states relaxed and with the full k-points, this state lies 207 meV per Ti below parallel spins. The list leaves out further states, from −26 up. In the list, the state at 0 is a metal.", "Parallel spins gain 28 meV per Ti when they are relaxed from the opposed order's symmetrised structure, with the net moment held at 2 μB in the primitive cell, instead of the 1.0 that they had reached freely. That shifts atoms by up to 0.05 Å, and the gain includes any tilts or other moves that come with it. The comparison of the orders is with that state.", "The electrons with a U may settle in several states, and this is the lowest that a search found in this cell."]}}